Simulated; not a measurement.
{"formula": "Ti5VPd4", "space_group": "P4/mmm", "property": "plasma frequency and Fermi velocity", "method": {"name": "r²SCAN", "program": "The DFT code and BoltzTraP2 26.3.1", "known_error": "In our tests on 28 metals, its plasma frequencies missed the measured ones by 13% in the median and were mostly too high, most of all in the magnets Fe and FeSn, at 1.7 and 2.6 times the measured."}, "notes": ["BoltzTraP2 interpolated the bands from 2112 irreducible k-points. The sums over the Fermi surface are at 300 K, without spin–orbit coupling. The plasma frequency is Drude's, unscreened. All electrons are taken to have one mean free path λ, which isn't calculated. Correlations that make electrons heavier are left out.", "These are the figures of the magnetic order that is given, and can change much with that order.", "The remaining notes are on the crystal's structure and ground state.", "r²SCAN can give a metal moments that are too large, or that the real one lacks, and can choose the wrong order."], "caution": "The crystal's structure or ground state is in some doubt; see the notes after the results.", "values": {"plasma_frequency_eV": 3.46, "rms_fermi_velocity_1e5_m_per_s": 2.87, "resistivity_times_mean_free_path_1e-16_ohm_m2": 13.0, "lowest_plasma_frequency_eV": 2.74, "highest_plasma_frequency_eV": 3.76, "resistivity_times_mean_free_path_along_best_axis_1e-16_ohm_m2": 11.1, "resistivity_times_mean_free_path_along_worst_axis_1e-16_ohm_m2": 19.9, "spin_polarisation_of_current_percent": 25}, "structure": {"cell": {"a": 2.903, "c": 18.301}, "sites": [["Ti", "1a", 0, 0, 0], ["Ti", "2g", 0, 0, 0.2048], ["Ti", "2g", 0, 0, 0.4074], ["V", "1d", 0.5, 0.5, 0.5], ["Pd", "2h", 0.5, 0.5, 0.1013], ["Pd", "2h", 0.5, 0.5, 0.3086]], "relaxed_in": "r²SCAN", "starting_structure": "a calculated one from the Alexandria database"}, "ground_state": {"method": "r²SCAN", "program": "dft", "energy_above_hull_meV_per_atom": 39, "magnetic_order": "ferrimagnetic", "kind_of_order_is_decided_in_this_method": false}, "notes_on_the_results": {"notes": ["The plasma frequency is 3.76 eV in the ab plane and 2.74 along c, with a root mean square of 3.46.", "The resistivity times λ is 11.1 × 10⁻¹⁶ Ω m² in the ab plane and 19.9 along c, with a harmonic mean of 13.0.", "The mean plasma frequency is 2.73 eV for the majority spin and 2.12 eV for the minority spin, which add in squares. In these sums the two spins have 0.45 and 0.40 states per eV and atom, with root-mean-square velocities of 3.12 and 2.56 × 10⁵ m/s. With one relaxation time, the current's spin polarisation is 25%, in favour of the majority spin.", "The remaining notes are on the crystal's structure and ground state.", "The magnetic order is undecided, since the lowest states are too close to rank with confidence."]}, "run_times": {"this_property": ["r²SCAN single point with band energies, 13 runs (10 atoms, 576 k-points, spin-polarised): from 17 s (bands at 63 k-points) to 37 s (bands at 320 k-points) on 16 vCPUs (AMD EPYC), summing to 6.8 min.", "BoltzTraP2, band interpolation and Boltzmann transport, 5 runs (10 atoms): from 6 s (21 bands, 63 irreducible k-points) to 38 s (24 bands, 2,112 irreducible k-points) on 4 vCPUs (AMD EPYC), summing to 72 s.", "Together these used 1.9 vCPU-hours."]}}